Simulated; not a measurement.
{"formula": "CrF3", "space_group": "R-3c", "property": "relaxed structure and ground state", "method": {"name": "BLYP", "program": "dft", "in_general": "The crystal is relaxed with density functional theory in a plane-wave PAW code, using BLYP, a GGA functional, with spin. DFT starts from a learned potential's guess (PET-MAD or PET-OMat) where that lies near the starting structure, and from the starting structure too where the guess goes far. A few collinear magnetic orders are tried wherever a moment survives, and the relaxation keeps the starting symmetry unless such an order lowers it. All this is at 0 K, for perfectly ordered crystals, without zero-point energy, spin–orbit coupling, a Hubbard U or long-range dispersion forces."}, "values": {"volume_Å3_per_atom": 13.15, "density_g_per_cm3": 3.44, "formation_energy_eV_per_atom": -2.811, "band_gap_eV": 1.75, "least_direct_gap_eV": 1.76, "magnetic_order": "antiferromagnetic", "net_spin_moment_μB_per_formula_unit": 0.0, "largest_atomic_spin_moment_μB": 2.34}, "structure": {"cell": {"a": 5.221, "c": 13.373}, "sites": [["Cr", "6b", 0, 0, 0], ["F", "18e", 0.407, 0, 0.25]], "relaxed_in": "BLYP", "starting_structure": "a measured one from the Crystallography Open Database", "before_relaxation": {"space_group": "R-3c", "cell": {"a": 4.986, "c": 13.214}, "sites": [["Cr", "6b", 0, 0, 0], ["F", "18e", 0.3847, 0, 0.25]]}}, "measured": ["Measured at an unlisted temperature: a = 4.986 Å and c = 13.214 Å (Acta Crystallographica B, 2004; COD 2102652). The relaxed volume is 11.0% larger. In the measured cell, the relaxed fractional coordinates put every atom within 0.12 Å of its measured place."], "notes_on_the_results": {"notes": ["Relaxed CrF₃: space group R-3c, 8 atoms in the primitive cell, 13.15 Å³ per atom, 3.44 g/cm³", "Neighbours: Cr has 6 F at 1.94 Å [CrF₆ octahedron]. F has 2 Cr at 1.94 Å (151° apart). The shortest Cr–Cr distance is 3.75 Å.", "Formation energy: −2.811 eV per atom, from antiferromagnetic bcc Cr (space group Im-3m) and F₂ molecules.", "Magnetism: antiferromagnetic, with no net moment. Spins are opposed in all of the Cr–Cr pairs at 3.75 Å and in none at 5.22 Å. The spins form alternating (001) layers, 2.2 Å apart. The pairs that F bridges at over 140° are Cr–F–Cr at 3.75 Å (151°), all opposed. The moments within atomic spheres, whose radii are about 0.4 of each atom's shortest bond and so grow with it, are Cr ±2.34 μB.", "This is the lowest state found from seven collinear starts. On the structure relaxed from parallel spins, rougher runs with fewer k-points give the states these energies in meV per Cr, by the share of Cr–Cr pairs that are opposed: this order (all at 3.72 Å and none at 5.16 Å), −24; 2/3 at 3.72 Å and 2/3 at 5.16 Å, −15.5; half at 3.72 Å and none at 5.16 Å, −10.3; half at 3.72 Å and 2/3 at 5.16 Å, −10.1; parallel, 0. With each relaxed and with the full k-points, this state lies 29 meV per Cr below parallel spins. The list leaves out further states, from −7.7 up.", "Band gap (BLYP): 1.75 eV, indirect, from the zone-boundary point k = (0, 0.5, 1) to Γ. The least direct gap is 1.76 eV, at the zone-boundary point k = (0, 0.5, 1). Here k is in the reciprocal axes of the conventional cell."]}, "run_times": {"this_calculation": ["The learned potential PET-OMat, first guess at the structure, which DFT may not use (8 atoms): 12 s on 4 vCPUs (Intel Xeon).", "BLYP single point, 10 runs: from 3 s (8 atoms, 108 k-points, spin-polarised) to 12 s (16 atoms, 32 k-points, spin-polarised, light settings) on 4 vCPUs, summing to 75 s.", "BLYP relaxation, 2 runs (8 atoms, 108 k-points, spin-polarised, 6 steps): 4 to 7 s each on 4 vCPUs (AMD EPYC).", "BLYP single point with band energies, 2 runs (8 atoms, 7×7×7 k-mesh, spin-polarised): 5 s (bands at 11 k-points) and 6 s (bands at 92 k-points) on 4 vCPUs (AMD EPYC).", "Together these used 7.3 vCPU-minutes."]}}